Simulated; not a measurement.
{"formula": "BaSe", "space_group": "Fm-3m", "property": "phonon spectrum", "method": {"name": "harmonic phonons by finite displacements in r²SCAN+rVV10", "program": "The DFT code for the forces and phonopy 4.13 for the interpolation, with our own scripts for the force constants and sums", "known_error": "In our tests of r²SCAN on insulators without moments, the highest optical frequency at Γ, without any longitudinal shift, was typically 1.3% from the measured one (91 crystals) and the entropy at 298 K 1.2% (62), with nine in ten within about 6 and 4%, but one soft polar mode was 30% too low."}, "notes": ["The force constants are from frozen waves at 11 distinct wavevectors, on a superlattice that is at least 22 Å across.", "The LO–TO splitting is from Born charges and ε∞ found by perturbation theory with r²SCAN.", "The optical frequencies at Γ are without the shift of the longitudinal modes.", "The sums over the modes are given whether or not the crystal survives to each temperature, and leave out anharmonicity and thermal expansion.", "An instability between the calculated wavevectors could be missed, as could a weak one to a uniform strain.", "The Debye temperature is that of a Debye spectrum with the same mean frequency, and can lie far from the usual one, which rests on the sound waves.", "The dispersion's lines are in the reciprocal axes of the conventional cell, and run from Γ up to the wave that doubles the primitive cell. A point with * is interpolated, which is least sure for the lowest branches, and can make a real mode imaginary. At ζ = 0 the longitudinal modes have their shift for that direction.", "The remaining notes are on the crystal's structure and ground state.", "The gap in r²SCAN+rVV10 is typically 20 to 30% too narrow, by our tests."], "structure": {"cell": {"a": 6.609}, "sites": [["Ba", "4a", 0, 0, 0], ["Se", "4b", 0.5, 0.5, 0.5]], "relaxed_in": "r²SCAN+rVV10", "starting_structure": "a measured one from the Crystallography Open Database"}, "values": {"has_imaginary_modes": false, "highest_frequency_cm-1": 175, "optical_frequencies_at_gamma_cm-1": [111, 111, 111], "highest_longitudinal_frequency_at_gamma_cm-1": 175, "frequencies_at_zone_boundary_cm-1": {"X": [54, 54, 90, 116, 116, 123], "L": [75, 75, 107, 107, 128, 138]}, "dispersion_cm-1": {"(ζ, 0, 0)": {"ζ = 0": [0, 0, 0, 111, 111, 175], "ζ = 1/4*": [21, 21, 52, 113, 113, 168], "ζ = 1/2": [39, 39, 91, 115, 115, 144], "ζ = 3/4*": [50, 50, 102, 116, 116, 122], "ζ = 1": [54, 54, 90, 116, 116, 123]}, "(ζ, ζ, 0)": {"ζ = 0": [0, 0, 0, 111, 111, 175], "ζ = 1/4": [32, 47, 63, 110, 114, 166], "ζ = 1/2": [61, 75, 106, 107, 119, 140], "ζ = 3/4": [67, 82, 88, 112, 122, 125], "ζ = 1": [54, 54, 90, 116, 116, 123]}, "(ζ, ζ, ζ)": {"ζ = 0": [0, 0, 0, 111, 111, 175], "ζ = 1/8*": [27, 27, 38, 112, 112, 172], "ζ = 1/4*": [51, 51, 75, 111, 111, 166], "ζ = 3/8*": [68, 68, 106, 109, 109, 154], "ζ = 1/2": [75, 75, 107, 107, 128, 138]}}, "density_of_states": {"bin_width_cm-1": 10, "percent_of_modes": [0, 0, 1, 1, 3, 6, 9, 14, 3, 7, 10, 25, 10, 4, 3, 2, 1, 0]}, "mean_frequency_cm-1": 98, "mean_frequency_by_element_cm-1": {"Ba": 87, "Se": 109}, "debye_temperature_of_the_mean_frequency_K": 189, "widest_gap_cm-1": 0, "zero_point_energy_meV_per_atom": 18.3, "vibrational_free_energy_meV_per_atom": {"50 K": 17, "100 K": 10, "200 K": -20, "298 K": -61, "600 K": -232, "1000 K": -520}, "vibrational_entropy_J_per_K_mol_atoms": {"50 K": 7.6, "100 K": 19.8, "200 K": 35.5, "298 K": 45.2, "600 K": 62.4, "1000 K": 75.1}, "isochoric_heat_capacity_J_per_K_mol_atoms": {"50 K": 13.5, "100 K": 21.0, "200 K": 23.8, "298 K": 24.4, "600 K": 24.8, "1000 K": 24.9}, "isochoric_specific_heat_at_298_K_J_per_g_K": 0.226, "mean_on_site_force_constant_N_per_m": {"Ba": 68, "Se": 59}, "rms_displacement_along_one_axis_at_298_K_Å": {"Ba": 0.104, "Se": 0.108}, "rms_displacement_along_one_axis_at_0_K_Å": {"Ba": 0.04, "Se": 0.047}}, "measured": ["The measured highest infrared-active phonon that isn't an LO mode is 100 cm⁻¹, by infrared reflection, on a single crystal (quoted by Rakesh Roshan et al., arXiv:2110.13857, 2021).", "A measured frequency includes anharmonicity, which a harmonic one leaves out, and a mode that the measurement doesn't see can lie higher.", "Measured: highest zone-centre phonon 100 cm⁻¹ (infrared reflection TO mode).", "Measured: standard entropy 91 J/(mol K) (cubic).", "Measured: standard entropy 90.8 J/(mol K) (B1, 298.15 K).", "Measured: zone-centre LO phonon 156 cm⁻¹."], "ground_state": {"method": "r²SCAN+rVV10", "program": "dft", "energy_above_hull_meV_per_atom": 0, "magnetic_order": "none"}, "notes_on_the_results": {"notes": ["The zone's boundary is listed only where a wave doubles the cell. The softest mode there has 63% of its kinetic energy on Ba and 37% on Se, and moves the atoms mostly across the wavevector.", "The spectrum has no gap wider than 6 cm⁻¹."]}, "run_times": {"this_property": ["r²SCAN+rVV10 single point, 6 runs: from 5 s (2 atoms, 8×8×8 k-mesh) to 25 s (4 atoms, 256 k-points) on 4 vCPUs (AMD EPYC), summing to 81 s.", "r²SCAN+rVV10 single point, 11 runs: from 10 s (8 atoms, 128 k-points) to 28 s (16 atoms, 64 k-points) on 16 vCPUs (AMD EPYC), summing to 3.7 min.", "r²SCAN DFPT permittivity and Born charges with their ground state (2 atoms, 6×6×6 k-mesh, further k-points of its own for the field's response): 9 s on 4 vCPUs (AMD EPYC).", "phonopy, phonon spectrum and thermal properties from given force constants (2 atoms): 2 s on 4 vCPUs (AMD EPYC).", "phonopy, phonon density of states from given force constants (2 atoms): 3 s on 4 vCPUs (AMD EPYC).", "phonopy, phonon dispersion from given force constants (2 atoms): 2 s on 4 vCPUs (AMD EPYC).", "Together these used 66 vCPU-minutes."]}}